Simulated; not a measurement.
{"formula": "CsYCdS3", "space_group": "Cmcm", "property": "relaxed structure and formation energy", "method": {"name": "r²SCAN+rVV10", "program": "dft"}, "notes": ["A learned potential took the relaxation's first steps, and DFT finished it. No distortion of lower symmetry was looked for, except any that an order of spins or orbitals brings, so the crystal may be unstable against one.", "The hull is built from a list of measured and predicted phases of these elements, in the same method. Most of those were relaxed by a learned potential and then loosely by DFT, which in a few left the potential's cell as it was.", "In our tests the cohesive energies of 22 transition metals missed by 0.4 eV per atom on average, and a compound carries its elements' errors in proportion.", "A label such as S1 counts that element's sites, in the structure's order.", "Our list of phases has no other structure of this formula, so none was compared.", "The gap in r²SCAN+rVV10 is typically 20 to 30% too narrow, by our tests."], "structure": {"cell": {"a": 4.114, "b": 15.322, "c": 10.725}, "sites": [["Cs", "4c", 0, 0.2615, 0.25], ["Y", "4a", 0, 0, 0], ["Cd", "4c", 0, 0.5452, 0.25], ["S", "4c", 0, 0.9456, 0.25], ["S", "8f", 0, 0.3821, 0.544]], "relaxed_in": "r²SCAN+rVV10", "before_relaxation": {"source": "a calculated one from the Alexandria database", "space_group": "Cmcm", "cell": {"a": 4.162, "b": 15.771, "c": 10.83}, "sites": [["Cs", "4c", 0, 0.2617, 0.25], ["Y", "4a", 0, 0, 0], ["Cd", "4c", 0, 0.5426, 0.25], ["S", "4c", 0, 0.9449, 0.25], ["S", "8f", 0, 0.3855, 0.5446]]}}, "values": {"formation_energy_eV_per_atom": -1.701, "energy_above_hull_meV_per_atom": 15, "cohesive_energy_eV_per_atom": 4.31, "band_gap_eV": 3.15, "gap_is_direct": false, "least_direct_gap_eV": 3.23, "density_g_per_cm3": 4.23, "volume_Å3_per_atom": 28.17, "magnetic_order": "none", "dimensions_of_bonding": 3, "is_polar": false, "nearest_neighbours_Å": {"Cd–S": 2.47, "Y–S": 2.78, "Cs–S": 3.49}, "neighbours": {"Cs": "8 S (2 at 3.49, 2 at 3.66 and 4 at 3.74 Å)", "Y": "6 S (4 at 2.78 and 2 at 2.81 Å) [YS₆ octahedron, angles 84 to 96°]", "Cd": "4 S (2 at 2.47 and 2 at 2.56 Å) [CdS₄ tetrahedron, angles 106 to 126°]", "S1": "2 Cd at 2.56 Å, 2 Y at 2.81 Å and 2 Cs at 3.49 Å", "S2": "1 Cd at 2.47 Å, 2 Y at 2.78 Å and 3 Cs (1 at 3.66 and 2 at 3.74 Å)"}, "shortest_distances_of_other_pairs_Å": {"Y–Cd": 3.45, "Cs–Cd": 3.9}, "lowest_mixture_of_other_formulas": [{"formula": "CsYS2", "space_group": "P6_3/mmc", "share_of_atoms": 0.667, "formation_energy_eV_per_atom": -2.181, "structure_is_by_analogy": true}, {"formula": "CdS", "space_group": "P6_3mc", "share_of_atoms": 0.333, "formation_energy_eV_per_atom": -0.786, "structure_is_from": "the Materials Project"}], "energy_above_that_mixture_meV_per_atom": 15}, "notes_on_the_results": {"notes": ["Through its 6 S, Y shares edges with 2 Y and 4 Cd, and corners with 2 Y (Y–S–Y 145°). Through its 4 S, Cd shares edges with 4 Y, and corners with 2 Cd (Cd–S–Cd 107°). That count leaves out Cs.", "The formation energy is relative to bcc Cs, hcp Y (ferromagnetic in r²SCAN+rVV10, unlike the real metal; the moments lower that metal by about 40 meV per Y atom), hcp Cd and orthorhombic S₈.", "No moments survive from a start with parallel spins.", "The band gap is indirect, from Γ to the zone-boundary point k = (0, 1, 0). The least direct gap lies at the zone-boundary point k = (0, 1, 0). Here k is in the reciprocal axes of the conventional cell."], "on_the_method": {"known_error": "On compounds with a large volume per atom in our tests, it missed measured formation enthalpies by 0.06 eV per atom and volumes by 1.7% on average. Its competing phases and elements may have used any of our builds. Put on one zero, their energies agreed within 0.13 meV per atom in nine of ten, but about one magnetic run in fifty ended in another state."}}, "run_times": {"relaxation_and_ground_state": ["The learned potential PET-MAD, first guess at the structure, which DFT may not use (12 atoms): 12 s on 4 vCPUs (Intel Xeon).", "r²SCAN+rVV10 single point, 2 runs (12 atoms): 15 s (48 k-points, spin-polarised) and 28 s (120 k-points) on 4 vCPUs (Intel Xeon).", "r²SCAN+rVV10 relaxation (12 atoms, 48 k-points, 6 steps): 11 s on 16 vCPUs (Intel Xeon).", "r²SCAN+rVV10 single point with band energies (12 atoms, 48 k-points, bands at 52 k-points): 4 s on 16 vCPUs (AMD EPYC).", "r²SCAN+rVV10 single point with band energies (12 atoms, 48 k-points, bands at 8 k-points): 20 s on 4 vCPUs (Intel Xeon).", "Together these used 9.0 vCPU-minutes."]}}